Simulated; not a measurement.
{"formula": "K2CuNbS4", "space_group": "Fddd", "property": "the paramagnet's gap, local moments and mass enhancement, from its d electrons' repulsion", "method": {"name": "DFT+DMFT, starting from the crystal as relaxed in r²SCAN+rVV10", "program": "w2dynamics 1.1.5; Quantum ESPRESSO 7.5; TRIQS 4.0.2", "settings": {"double_counting": "fixed", "kelvin": 600, "anion_u": true}, "run_in": "r²SCAN+DMFT at 600 K with a fixed double counting", "by_quantity": ["band gap: r²SCAN+DMFT at 600 K with a fixed double counting, paramagnetic"], "in_general": "Dynamical mean-field theory solves open d shells' density–density repulsion by quantum Monte Carlo, without magnetic order, spin–orbit coupling or correlations between atoms. It starts from DFT, with a fixed U lowering anions' p levels. U is from linear response (±0.5 eV), and J 70% of the atom's. Gaps are mostly within 1 eV of measurement (Fe₂O₃'s is nearly doubled), γ within about threefold. Some Mott insulators stay metallic. Its bands are r²SCAN's, or PBEsol's if that loop fails, lets a d count run away or loses a high spin. In our tests its gaps on r²SCAN's and PBEsol's bands differed by up to about 0.8 eV, either way. On r²SCAN's its γ was lower in 9 of 10 metals, typically by 15%, and so further below measurement in 8. On r²SCAN's bands over a third of the high-spin oxides of Mn, Fe and Co didn't settle, and so got no values. On PBEsol's, the fluoride MnF₂'s gap is 2 to 4 eV too narrow. Quantum ESPRESSO gives the bands and U. TRIQS gives the orbitals and lattice sums, and w2dynamics the Monte Carlo, which TRIQS repeats. Our own scripts run the loop, fit the self-energy, and derive gaps, masses and γ.", "caveats": ["A broad band may give none, though it holds many states. The gap is found from a self-energy that is continued from imaginary frequencies, so gaps that differ by under about 0.4 eV may differ only by noise.", "Hund's coupling, the double counting and the use of a U on anions were chosen here to suit measured gaps, masses and heat capacities, perhaps including this crystal's."]}, "structure": {"origin_choice": 2, "cell": {"a": 5.525, "b": 12.969, "c": 22.868}, "sites": [["K", "16g", 0.125, 0.125, 0.446], ["Cu", "8a", 0.125, 0.125, 0.125], ["Nb", "8b", 0.125, 0.125, 0.625], ["S", "32h", 0.1196, 0.2732, 0.9313]], "relaxed_in": "r²SCAN+rVV10", "starting_structure": "a measured one from the Crystallography Open Database"}, "values": {"paramagnet's_state_by_DMFT_(insulator_semimetal_bad_metal_damped_metal_or_Fermi_liquid)": "insulator", "paramagnet's_gap_by_DMFT_in_eV": 2.2, "magnetic_ions'_share_of_the_states_at_the_poorer_edge_of_the_gap_by_DMFT_taken_as_0_if_there_is_no_gap_or_a_wide_band_sets_it_in_%": 0, "mass_enhancement_by_DMFT": null, "electronic_heat_capacity_coefficient_γ_by_DMFT_per_formula_unit_in_mJ/(mol_K²)": null, "paramagnet's_largest_lasting_local_moment_along_one_axis_by_DMFT_in_μB": 0, "largest_instantaneous_local_moment_along_one_axis_by_DMFT_in_μB": 1.64}, "notes_on_the_results": {"notes": ["DFT+DMFT of the paramagnet at 600 K, by w2dynamics and TRIQS on Quantum ESPRESSO's r²SCAN bands without spin (with a GGA's pseudopotentials). The p levels are lowered by a fixed U, from linear response in other compounds: 3 eV on S. The d shells have U from linear response in PBEsol and J at 70% of the free atom's: 2.6 and 0.48 eV for Nb. Those of Cu have too few states just above or just below the Fermi level to count as open, and were left as bands. The double counting is fixed at the bands' own d counts, which holds the shells near those, in place of the density's feedback.", "The paramagnet is an insulator, with a gap of 2.2 eV, where the bands have a gap of 2.3 eV. In their nearest 0.5 eV, the main bodies of states are 4% Nb d on the filled side and 60% Nb d on the empty one.", "Nb's d shell holds 3.76 electrons with its share of the bonds (3.79 in the bands), and that number fluctuates by ±1.19. Electrons in each orbital (x lies along a, and z at right angles to a and b): e (dz²) 0.67; e (dx²−y²) 0.77; t₂ (dxz) 0.75; t₂ (dyz) 0.79; t₂ (dxy) 0.77.", "Nb's moment is 1.64 μB at any instant, as a root mean square along one axis, and 0.00 μB of that lasts rather than being screened. Its d states peak at about −4.3, +1.5 and +2.4 eV from the middle of the gap. Peaks that lie over 1 eV away are rough, and may merge. A broad band may give none, though it holds many states. The gap is found from a self-energy that is continued from imaginary frequencies, so gaps that differ by under about 0.4 eV may differ only by noise."]}, "run_times": {"this_calculation": ["Quantum ESPRESSO, DFPT@PBEsol linear-response Hubbard U with its ground state (16 atoms, 1 perturbed atom, coarse k- and q-meshes): 96 min on 16 vCPUs (Intel Xeon)."]}}